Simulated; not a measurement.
{"formula": "Ti2AlC", "space_group": "P6_3/mmc", "property": "dilute substitutional solute", "of": {"solute": "Ta"}, "method": {"name": "r²SCAN supercell, relaxed in a fixed cell and corrected for its strain", "program": "dft", "known_error": "In pure non-magnetic metals, plain r²SCAN missed 22 measured heats of solution by 0.13 eV on average and up to 0.5, 32 changes of volume by 0.6 Å³ and up to 3.8, with transition metals' the worst, and 18 bindings with a vacancy by 0.07 eV and up to 0.2, and all three heats at saturation were 0.3 to 0.7 eV too high; no compound was checked."}, "notes": ["One atom of Ta took the place of one of Ti or Al or C in a supercell of 96 atoms that repeats every 10.6 Å, and the atoms were relaxed in the fixed cell. Each of three unlike sites was calculated."], "caution": "Some of these results are doubtful; see the notes after them.", "structure": {"cell": {"a": 3.055, "c": 13.717}, "sites": [["Ti", "4f", "1/3", "2/3", 0.5834], ["Al", "2c", "1/3", "2/3", 0.25], ["C", "2a", 0, 0, 0]], "relaxed_in": "r²SCAN", "starting_structure": "a calculated one from the Materials Project"}, "values": {"replaces": "Ti", "heat_of_solution_from_its_element_eV": -0.49, "chemical_potential_of_the_replaced_atom_for_that_heat_from_its_element_eV": -0.66, "heat_of_solution_at_saturation_eV": -0.05, "change_of_volume_Å3_per_solute_atom": -0.5, "strongest_binding_with_a_neighbouring_vacancy_that_is_not_rare_at_that_chemical_potential_eV": -0.15, "that_vacancy_is_of": "C"}, "ground_state": {"method": "r²SCAN", "program": "dft", "energy_above_hull_meV_per_atom": 0, "magnetic_order": "none"}, "notes_on_the_results": {"notes": ["Its heat of solution on Ti is −0.49 eV, counted from bcc Ta (space group Im-3m), so dissolving it gives off heat. That is for the growth of the host that favours the solute most, with a chemical potential, counted from the element at 0 K, of −0.66 eV for Ti, in equilibrium with solid TiAl₂ from the Materials Project and solid Ti₃AlC₂ from the Materials Project. The heat would be 1.10 eV on Al and 3.25 eV on C, in the growth that favours each. So those differences needn't be site preferences. The Ta prefers the site of Ti to that of Al by 2.05 eV where the host is grown poorest in Ti, the site of Ti to that of Al by 1.09 eV where it is poorest in Al, and the site of Ti to that of Al by 1.19 eV where it is poorest in C. At saturation the heat on Ti is −0.05 eV, with chemical potentials, counted from the elements at 0 K, of −0.13 eV for Ta and −0.35 eV for Ti, in equilibrium with solid Ti₄Ta₂Al₃C₃ from OQMD. That heat depends on how stable solid Ti₄Ta₂Al₃C₃ really is, for which only a predicted structure was used. With little or no cost even then, it may dissolve far beyond the dilute limit, or form a compound that isn't listed.", "With the Ta on Ti, relaxing moves the nearest atoms: 3 C by 0.01 Å outwards. The Ta ends 0.04 Å off the site, and as nearest neighbours has 3 C at 2.13 Å. By the cell's stress and the host's bulk modulus, each atom of Ta would shrink the crystal by 0.5 Å³, or 4% of a mean atom's volume. The Ta has next to no moment.", "On Al the Ta would change the volume by −1.8 Å³, has a moment of 0.23 μB, and has 6 Ti at 2.88 Å and 6 Al at 3.04 Å.", "Its binding energy with a vacancy of C at 2.10 Å is −0.15 eV, so they repel. There the Ta, which is on Ti, moves 0.04 Å away from the empty site. With other neighbours it is 0.21 eV for Ti at 2.89 Å, 0.09 eV for Ti at 3.06 Å and −0.14 eV for Al at 2.89 Å. Each is counted from the solute and the vacancy in cells of their own, with every cell corrected for its strain. A lone vacancy takes 1.85 eV on C, 2.66 eV on Al and 4.83 eV on Ti, in the growth for which the heat of solution is given. The vacancies' order may differ at other chemical potentials. No other form of a vacancy was sought, such as one in which another element's atom has moved in or two neighbours have bonded, and that can be much cheaper. A kind that takes over 0.3 eV more than the cheapest is rare, and its binding doesn't count. Some of the cells behind the other figures, with a vacancy of Al, have moments that the real crystal may lack, though those largely cancel. Where a pair has such moments and its lone vacancy has none, its binding may be too high by what they gain.", "With the Ta on C, a check fails. Of the 53 atoms over 5.3 Å away, it moves 1 by more than the 0.5 Å that is allowed. The largest such move is Al's 1.18 Å, so the supercell may be too small for it, or the crystal unstable. That bears only on a much dearer site's figure.", "No site between the atoms was calculated. From the site of C, the Ta moved 2.0 Å and drove one Ti 2.5 Å from its own, so the figures for that site are for a rearranged form, and not for a plain substitution. Each cell without a vacancy was relaxed again after the Ta had been pushed 0.3 Å off its place, so that no symmetry could hold it. That lowered the cell's energy by 4.02 eV for the lone Ta on C, and the results above are for that form. The cells with a vacancy kept their starting symmetry. A lower form may still have been missed. Zero-point motion and the entropy of vibrations are left out."]}, "run_times": {"this_property": ["Choice of a supercell: 2 s on 16 vCPUs (Intel Xeon).", "r²SCAN single point, 4 runs: from 13 s (8 atoms, 2,160 k-points) to 7.3 min (95 atoms, 18 k-points, spin-polarised) on 4 vCPUs, summing to 8.0 min.", "r²SCAN single point, 24 runs: from 51 s (96 atoms, 18 k-points, spin-polarised) to 26 min (95 atoms, 18 k-points, spin-polarised) on 16 vCPUs, summing to 2.1 h.", "r²SCAN single point (95 atoms, 180 k-points, spin-polarised): 26 min on 32 vCPUs (Intel Xeon).", "r²SCAN relaxation in a fixed cell, 24 runs (18 k-points): from 36 s (96 atoms, 4 steps) to 25 min (96 atoms, spin-polarised, 8 steps) on 16 vCPUs, summing to 84 min.", "r²SCAN relaxation in a fixed cell, 2 runs (18 k-points): 7.4 min (95 atoms, 5 steps) and 8.0 min (96 atoms, 4 steps) on 4 vCPUs (Intel Xeon).", "Together these used 71 vCPU-hours.", "Its runs, timed or not, include those on the perfect crystal, but not any shared ones behind its elements' energies and its competing phases."]}}